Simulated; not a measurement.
{"formula": "Mn3Cr3O8", "space_group": "C2/m", "property": "lattice thermal conductivity", "of": {"temperature_K": 600}, "method": {"name": "the phonons' Boltzmann equation with three-phonon, four-phonon and isotope scattering but none by spins, and wave-like tunnelling between branches, on forces from r²SCAN+U", "program": "The DFT code, phono3py 4.13 and FourPhonon 1.3, with our own scripts for the force constants", "known_error": "In our test of r²SCAN near 300 K on 44 crystals that are bonded in three dimensions, it lay typically 13% above single crystals' measured values and 50% above polycrystals', and one in ten was off by a factor of 2. None of those was a metal or a magnet, or held hydrogen."}, "notes": ["The conductivity is a mean over directions, for the perfect lattice as it is at 0 K, whether or not that survives to this temperature.", "The force constants were fitted to the forces in 50 randomly displaced supercells, with Born charges found by perturbation theory with PBEsol+U, on the crystal as relaxed in that, with a U of 2.8 eV on Cr and 3.9 eV on Mn.", "The strongest bonds set the cubic forces' share, which says little of a loosely held atom.", "The carriers' medians are weighted by the heat that each mode carries, and that of the free path needn't be the product of the other two. These medians follow whichever modes still carry the heat, so more scattering can raise them.", "Branches are counted from the lowest at each wavevector.", "The phonons' mesh has 490 wavevectors, and a listed mode's share of the heat is that of all its equivalent wavevectors together. The modes nearest Γ also stand for the longer waves that the mesh misses, so their shares, and those of the lowest frequencies, depend on the mesh.", "Tunnelling between branches is in the conductivity, and is left out of the shares of the heat and of the medians.", "The crystal is taken as perfectly ordered, and any mixing of its elements on one kind of site, as in a solid solution, would usually lower the conductivity, and greatly if their masses differ widely.", "An element's sites are numbered in the order in which the structure lists them.", "The heat capacity and the diffusivity too are the vibrations' alone.", "Wavevectors q are in the reciprocal axes of the conventional cell.", "The remaining notes are on the crystal's structure and ground state.", "In our tests on oxides, the gap in r²SCAN with a U missed measured ones by 0.5 eV on average, and was about as often too wide as too narrow.", "r²SCAN+U can choose the wrong magnetic order, or give one to a crystal that really has none."], "caution": "The crystal's structure or ground state is in some doubt; see the notes after the results.", "values": {"conductivity_W_per_m_K": 10, "conductivity_by_axis_W_per_m_K": {"a": 9.4, "b": 9.8, "c": 10}, "principal_conductivities_W_per_m_K": [9.4, 9.8, 11], "isotopically_pure_conductivity_W_per_m_K": 10, "conductivity_in_100_nm_grains_W_per_m_K": 6.7, "conductivity_by_axis_within_one_100_nm_grain_W_per_m_K": {"a": 6.2, "b": 6.7, "c": 6.8}, "frequency_below_which_heat_is_carried_in_100_nm_grains_cm-1": {"50%": 100, "90%": 263}, "percent_of_heat_by_the_lowest_three_branches_in_100_nm_grains": 71, "lattice_thermal_diffusivity_mm2_per_s": 2.8, "isochoric_heat_capacity_MJ_per_m3_K": 3.52, "heat_carriers": {"median_free_path_nm": 41, "median_speed_km_per_s": 3.7, "median_lifetime_ps": 9.7, "percent_of_heat_capacity_that_carries_half_the_heat": 0.79}, "frequency_below_which_heat_is_carried_cm-1": {"50%": 81, "90%": 232}, "percent_of_heat_by_frequency_cm-1": {"0 to 50": 20, "50 to 100": 44, "100 to 150": 18, "150 to 200": 3, "200 to 250": 7, "250 to 300": 4, "over 300": 4}, "percent_of_heat_by_branch": {"1": 22, "2": 35, "3": 24, "4": 1, "5": 1, "6": 1, "7 to 42": 16}, "modes_that_carry_the_most_heat": [{"branch": 3, "at": "q = (3/35, 0, −1/7)", "equivalent_wavevectors": 2, "frequency_cm-1": 62, "speed_km_per_s": 7.3, "lifetime_ps": 27, "percent_of_heat": 3.2}, {"branch": 3, "at": "q = (0, 1/7, 0)", "equivalent_wavevectors": 2, "frequency_cm-1": 59, "speed_km_per_s": 7.1, "lifetime_ps": 26, "percent_of_heat": 2.9}, {"branch": 2, "at": "q = (1/5, 0, 0)", "equivalent_wavevectors": 2, "frequency_cm-1": 30, "speed_km_per_s": 3.9, "lifetime_ps": 86, "percent_of_heat": 2.7}, {"branch": 2, "at": "q = (3/35, 1/7, −1/7)", "equivalent_wavevectors": 4, "frequency_cm-1": 46, "speed_km_per_s": 3.9, "lifetime_ps": 47, "percent_of_heat": 2.6}, {"branch": 2, "at": "q = (2/7, 1/7, −1/7)", "equivalent_wavevectors": 4, "frequency_cm-1": 52, "speed_km_per_s": 3.9, "lifetime_ps": 38, "percent_of_heat": 2.1}, {"branch": 3, "at": "q = (1/5, 1/7, 0)", "equivalent_wavevectors": 4, "frequency_cm-1": 83, "speed_km_per_s": 7.1, "lifetime_ps": 11, "percent_of_heat": 2.1}, {"branch": 2, "at": "q = (3/35, 0, −1/7)", "equivalent_wavevectors": 2, "frequency_cm-1": 30, "speed_km_per_s": 3.8, "lifetime_ps": 62, "percent_of_heat": 1.9}, {"branch": 3, "at": "q = (2/7, 0, −1/7)", "equivalent_wavevectors": 2, "frequency_cm-1": 74, "speed_km_per_s": 7.4, "lifetime_ps": 16, "percent_of_heat": 1.9}], "heat_capacity_weighted_anharmonic_linewidth_percent_of_frequency": 1.9, "cubic_forces_at_classical_thermal_displacements_percent_of_harmonic": 23, "four_phonon_percent_of_heat_carrying_phonons_scattering": 7, "tunnelling_percent_of_conductivity": 5}, "structure": {"cell": {"a": 10.538, "b": 5.945, "c": 5.922, "beta": 124.95}, "sites": [["Mn", "2a", 0, 0, 0], ["Mn", "4i", 0.3784, 0, 0.6323], ["Cr", "2c", 0, 0, 0.5], ["Cr", "4e", 0.25, 0.25, 0], ["O", "4i", 0.2319, 0, 0.7546], ["O", "4i", 0.2518, 0, 0.2224], ["O", "8j", 0.0177, 0.2212, 0.773]], "relaxed_in": "r²SCAN+U (U = 1.7 eV on Mn and 1 eV on Cr)", "starting_structure": "a calculated one from the Materials Project"}, "ground_state": {"method": "r²SCAN+U", "program": "dft", "energy_above_hull_meV_per_atom": 9, "magnetic_order": "antiferromagnetic"}, "notes_on_the_results": {"notes": ["The direction of the lowest principal value lies along a.", "The forces are those of the antiferromagnetic state that was calculated, at 0 K. Its spins or orbitals then have less symmetry than the crystal, so the fit averages the force constants over their domains, and misses the harmonic forces by 3.4%. Heat that the spins carry is left out, and so is their scattering of phonons. That scattering would lower the lattice's part, above all where the spins are disordered. In our test at 300 K, MnF₂, MnO and MnTe, and NiO and Fe₂O₃ with a U, came out at 0.7 to 1.4 times their measured conductivities, but Cr₂O₃ at 3.4 times.", "The conductivity would be 8% higher without four-phonon scattering, and unchanged in the relaxation-time approximation.", "Our own correction for the longest sound waves, which phono3py's mesh samples poorly, gives 14% of the conductivity.", "The grains' walls are taken to scatter every phonon. The conductivity in grains includes 0.52 W/(m K) of tunnelling, which was calculated again with the walls' scattering added to the modes' widths. The values by axis within one grain include tunnelling.", "Tunnelling isn't calculated again for the mean values without four-phonon scattering and with one isotope of each element, but is held at 0.52 W/(m K).", "By the fitted force constants, the lowest optical mode at Γ is 169 cm⁻¹, with 56% of its kinetic energy on Mn (47% on Mn1), 30% on Cr (16% on Cr1 and 14% on Cr2) and 14% on O; and the lowest mode of the waves that double the cell, at q = (1, 0, 1/2), is 78 cm⁻¹, moving the atoms mostly along b, with 49% of its kinetic energy on Cr (30% on Cr2 and 19% on Cr1), 30% on O (12% on O3) and 21% on Mn (21% on Mn2). A mode can be low because its atoms are heavy, so these shares needn't show which atom is held most loosely.", "A separate calculation of its harmonic spectrum, by frozen waves, found no imaginary mode at its own wavevectors.", "The remaining notes are on the crystal's structure and ground state.", "In rougher runs, whose k-points may differ, another magnetic order lies only 2.1 meV per Mn or Cr atom above the one that is given, and has a gap in r²SCAN+U that is about 0.4 eV narrower.", "In its magnetic order, a distortion shifts atoms by up to 0.01 Å, which is averaged out in the structure that is given."]}, "run_times": {"this_property": ["Drawing of randomly displaced supercells: 3 s on 4 vCPUs (AMD EPYC).", "r²SCAN+U single point, 54 runs (spin-polarised): from 42 s (112 atoms, 4 k-points) to 4.1 min (140 atoms, 12 k-points) on 16 vCPUs (AMD EPYC), summing to 85 min.", "PBEsol+U single point, 2 runs (28 atoms, 36 k-points, spin-polarised): 27 to 30 s each on 4 vCPUs (AMD EPYC).", "PBEsol+U single point (28 atoms, 140 k-points, spin-polarised): 30 s on 16 vCPUs (AMD EPYC).", "PBEsol+U search for the lowest filling of the orbitals (28 atoms, 8 k-points, spin-polarised, light settings): 15 s on 4 vCPUs (AMD EPYC).", "PBEsol+U relaxation (28 atoms, 36 k-points, spin-polarised, 7 steps): 18 s on 16 vCPUs (AMD EPYC).", "PBEsol+U single point with band energies, 3 runs (28 atoms, 140 k-points, spin-polarised): from 26 s (bands at 10 k-points) to 52 s (bands at 97 k-points) on 16 vCPUs (AMD EPYC), summing to 1.9 min.", "PBEsol+U DFPT permittivity and Born charges with their ground state (28 atoms, 72 k-points, further k-points of its own for the field's response, spin-polarised): 1.7 min on 16 vCPUs (AMD EPYC).", "phono3py and FourPhonon, phonon Boltzmann transport with three-phonon scattering and randomly sampled four-phonon processes, after a fit of force constants to given forces (14 atoms, 490 three-phonon q-points): 7.9 min on 16 vCPUs (AMD EPYC).", "Together these used 26 vCPU-hours."]}}